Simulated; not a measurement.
{"material": "amorphous Si₅₁Ca₄₉ oxynitride with 34% N", "family": "silicate glasses and oxynitrides", "design": {"base": "Si", "second": "Ca", "second_percent": 49, "third": null, "third_percent": 0, "fourth": null, "fourth_percent": 0, "nitrogen": 34}, "nominal_atomic_percent": {"Ca": 21.39, "N": 19.16, "O": 37.19, "Si": 22.26}, "method": "One cell of this glass, which learned potentials quenched from the melt and DFT then relaxed. One cell's values scatter about the glass's. Springs kept the hot anions from pairing. So fast a quench leaves more disorder than a real glass has, and the composition may really crystallise or unmix. VASP then calculated the cells in r²SCAN+rVV10 at one k-point, without spin. A cell counts as relaxed if no force is over 0.15 eV/Å. A learned potential proposes how the ions follow a strain or a field, and directions in which it slides are pinned. That can leave one cell's modulus a fifth too high. The moduli are Voigt's averages, an upper bound. Neighbours are counted within 1.32 times the cation's usual distance to its three nearest anions, and their means are over the cations. The mean bond length averages each kind of bond's median. The formation energy is from the elements' crystals and molecules, whose runs had their own cutoff and k-meshes, with no correction. The electrons' responses are plain r²SCAN's. The spectrum is of independent electrons on a finer mesh, with the empty bands raised by HSE06's shift. Tauc's line is fitted where α is 30,000 to 200,000 per cm, and no gap is given where it ends well below the cells' lowest transitions. The index is at 633 nm, from ε∞ in a finite field, with that spectrum's dispersion.", "check_against_measurements": {"summary": "Against measurements on dense films and bulk glasses of oxides and oxynitrides, this method's mean error, and its root-mean-square error in a change, were: density 1% low and 5% (45 cases); Young's modulus 18% low and 21% (29 cases); index 1% high and 3% (34 cases); dielectric constant κ 3% low and 37% (76 cases); Tauc gap 13% low and 23% (31 cases, and 1 with no value). Over amorphous materials of all sorts, they were 1% high and 2% for 50 bond lengths, and 1% high and 13% for 53 coordination numbers. No formation energy or thermal conductivity was compared.", "properties": {"density": {"bar": "met", "least_change_taken_as_resolved": "12%"}, "Young's modulus": {"bar": "missed, with an error in a change of 21% (23% among films), against a bar of 11% and 64% for predicting no change", "least_change_taken_as_resolved": "26%"}, "refractive index": {"bar": "missed, with an error in a change of 4.1% among films, against a bar of 3.5% and 19% for predicting no change", "least_change_taken_as_resolved": "7%"}, "dielectric constant κ": {"bar": "missed, with an error in a change of 37% (45% among films), against a bar of 15% and 90% for predicting no change", "least_change_taken_as_resolved": "45%"}, "Tauc gap": {"bar": "missed, with an error in a change of 23%, against a bar of 9% and 39% for predicting no change", "least_change_taken_as_resolved": "26%"}, "mean bond length": {"bar": "missed, with an error in a change of 2.7% among films, against a bar of 2% and 22% for predicting no change", "least_change_taken_as_resolved": "4%"}, "mean coordination number": {"bar": "missed, with an error in a change of 13% (15% among films), against a bar of 10% and 69% for predicting no change", "least_change_taken_as_resolved": "17%"}}}, "atoms_in_the_cell": {"Ca": 21, "N": 18, "O": 36, "Si": 21}, "density_g_per_cm3": 2.889, "youngs_modulus_gpa": 93.975, "mean_coordination": 5.143, "mean_bond_length_angstrom": 2.154, "formation_energy_ev_per_atom": -2.534, "static_dielectric_constant": 10.425, "refractive_index": 1.797, "tauc_gap_ev": 4.724, "bulk_modulus_gpa": 72.033, "shear_modulus_gpa": 36.636, "electronic_dielectric_constant": 3.146, "hse06_gap_between_levels_at_gamma_ev": 4.375, "failures": [], "structure_from_the_learned_potential": {"cubic_cell_side_angstrom": 10.926, "positions_angstrom": {"Ca": [[1.46, 2.542, 8.435], [9.872, 7.475, 5.047], [1.683, 4.862, 1.525], [7.146, 7.445, 0.716], [0.542, 1.625, 5.49], [2.15, 6.38, 7.751], [0.902, 10.074, 7.775], [6.556, 1.568, 10.43], [8.473, 0.136, 6.713], [0.238, 10.354, 2.579], [4.321, 0.575, 7.23], [10.259, 7.216, 1.467], [6.452, 4.82, 6.949], [5.756, 4.498, 1.028], [3.801, 1.424, 2.763], [7.145, 5.961, 3.722], [3.735, 7.722, 1.735], [8.479, 1.18, 2.722], [4.129, 5.035, 3.713], [9.199, 10.141, 10.58], [5.195, 7.925, 5.618]], "N": [[8.274, 0.845, 9.062], [0.86, 3.952, 4.124], [8.926, 4.968, 5.95], [2.868, 9.299, 10.523], [6.654, 7.036, 7.953], [3.606, 3.626, 1.599], [10.43, 3.627, 1.475], [5.23, 7.668, 10.328], [4.687, 3.012, 7.461], [0.718, 8.064, 9.022], [1.117, 6.538, 5.498], [8.931, 3.644, 3.462], [4.346, 5.502, 8.541], [0.575, 4.272, 7.041], [9.272, 8.51, 7.632], [6.198, 1.182, 3.635], [3.105, 8.348, 4.396], [3.928, 1.132, 0.325]], "O": [[4.228, 10.699, 4.914], [3.12, 3.402, 9.758], [5.516, 5.865, 5.238], [9.227, 2.033, 5.559], [8.227, 5.441, 1.377], [5.754, 3.55, 9.891], [10.111, 0.863, 0.917], [4.424, 2.833, 4.746], [1.523, 2.261, 0.49], [10.798, 1.6, 3.318], [0.449, 8.05, 3.388], [10.506, 2.528, 9.86], [7.646, 7.857, 5.585], [8.418, 7.728, 2.907], [7.759, 2.8, 1.077], [2.341, 10.726, 3.168], [9.042, 3.416, 8.083], [1.617, 6.963, 0.462], [0.28, 9.209, 0.582], [5.532, 6.519, 2.139], [9.173, 7.728, 10.326], [2.885, 4.593, 5.827], [2.446, 0.498, 8.871], [2.408, 6.284, 3.005], [10.601, 1.114, 7.718], [2.551, 1.987, 6.386], [1.651, 10.35, 5.715], [6.983, 3.174, 5.441], [8.982, 10.15, 3.898], [4.771, 10.389, 9.355], [4.075, 8.116, 8.106], [9.873, 5.961, 8.412], [6.349, 10.702, 6.152], [6.369, 9.418, 3.773], [7.804, 9.825, 1.516], [6.123, 3.913, 3.133]], "Si": [[7.909, 9.27, 3.062], [3.621, 3.166, 6.176], [8.615, 3.472, 5.174], [5.88, 10.776, 4.605], [2.734, 9.97, 4.55], [10.633, 3.211, 3.22], [10.824, 2.236, 0.498], [9.993, 7.538, 8.907], [5.213, 6.881, 8.787], [1.344, 8.37, 10.594], [3.154, 2.65, 0.343], [1.195, 4.827, 5.528], [9.468, 1.929, 8.691], [8.691, 3.947, 1.732], [9.871, 4.672, 7.357], [4.513, 3.877, 8.913], [7.838, 7.802, 7.157], [3.341, 0.045, 10.144], [1.77, 7.317, 4.113], [4.269, 8.824, 9.619], [6.01, 2.747, 4.207]]}}, "structure_relaxed_by_dft": {"cubic_cell_side_angstrom": 10.91, "positions_angstrom": {"Ca": [[1.46, 2.529, 8.398], [9.894, 7.622, 5.049], [1.675, 4.841, 1.548], [7.141, 7.433, 0.745], [0.54, 1.603, 5.464], [2.159, 6.372, 7.723], [0.868, 10.039, 7.742], [6.531, 1.558, 10.414], [8.449, 0.144, 6.688], [0.256, 10.354, 2.546], [4.307, 0.562, 7.216], [10.254, 7.209, 1.474], [6.449, 4.798, 6.959], [5.767, 4.499, 1.034], [3.79, 1.437, 2.765], [7.168, 5.953, 3.758], [3.731, 7.702, 1.742], [8.471, 1.165, 2.712], [4.149, 5.045, 3.708], [9.177, 10.121, 10.558], [5.196, 7.912, 5.618]], "N": [[8.253, 0.836, 9.043], [0.862, 3.956, 4.094], [8.884, 4.965, 5.947], [2.869, 9.284, 10.521], [6.65, 7.022, 7.934], [3.617, 3.636, 1.603], [10.392, 3.615, 1.467], [5.232, 7.652, 10.318], [4.662, 3.001, 7.454], [0.728, 8.032, 9.009], [1.108, 6.54, 5.482], [8.904, 3.627, 3.46], [4.339, 5.497, 8.521], [0.564, 4.265, 7.017], [9.277, 8.497, 7.609], [6.198, 1.175, 3.635], [3.124, 8.326, 4.373], [3.923, 1.146, 0.323]], "O": [[4.207, 10.693, 4.906], [3.095, 3.404, 9.742], [5.523, 5.849, 5.25], [9.222, 2.031, 5.545], [8.202, 5.436, 1.391], [5.73, 3.545, 9.887], [10.1, 0.855, 0.904], [4.417, 2.837, 4.728], [1.523, 2.272, 0.521], [10.774, 1.591, 3.307], [0.474, 8.064, 3.369], [10.504, 2.522, 9.831], [7.642, 7.848, 5.564], [8.416, 7.724, 2.902], [7.729, 2.788, 1.075], [2.349, 10.705, 3.136], [9.023, 3.409, 8.071], [1.625, 6.945, 0.475], [0.276, 9.19, 0.573], [5.529, 6.514, 2.169], [9.161, 7.719, 10.311], [2.872, 4.587, 5.811], [2.436, 0.484, 8.849], [2.412, 6.264, 3.004], [10.589, 1.11, 7.693], [2.541, 1.97, 6.354], [1.614, 10.303, 5.671], [6.967, 3.154, 5.45], [8.966, 10.125, 3.942], [4.775, 10.384, 9.356], [4.071, 8.109, 8.1], [9.847, 5.95, 8.4], [6.327, 10.664, 6.15], [6.344, 9.391, 3.767], [7.798, 9.842, 1.541], [6.134, 3.915, 3.137]], "Si": [[7.892, 9.258, 3.08], [3.61, 3.16, 6.159], [8.595, 3.467, 5.172], [5.861, 10.755, 4.599], [2.731, 9.943, 4.522], [10.606, 3.205, 3.211], [10.807, 2.237, 0.49], [9.987, 7.521, 8.892], [5.215, 6.869, 8.777], [1.351, 8.348, 10.579], [3.152, 2.662, 0.347], [1.18, 4.827, 5.508], [9.448, 1.92, 8.673], [8.664, 3.936, 1.737], [9.847, 4.667, 7.339], [4.492, 3.872, 8.902], [7.839, 7.781, 7.141], [3.326, 0.048, 10.139], [1.78, 7.306, 4.103], [4.272, 8.815, 9.621], [6.005, 2.741, 4.203]]}}, "run_times": ["melt and quench on the learned potential PET-MAD-S 1.6 (with VASP's single points, to correct its pressure), 6 runs (96 to 103 atoms): 7,054 to 10,875 s each on 4 vCPUs (AMD EPYC).", "r²SCAN+rVV10 relaxation in VASP, 6 runs (96 to 103 atoms): 418 to 603 s each on 16 vCPUs (AMD EPYC).", "r²SCAN response to a field in VASP, 4 runs (96 to 103 atoms): 1,016 to 2,042 s each on 16 vCPUs (AMD EPYC, Intel Xeon).", "r²SCAN response to a field in VASP (again, by damped steps, as the Born charges had missed their sum rule) (103 atoms): 3,196 s on 16 vCPUs (AMD EPYC).", "r²SCAN+rVV10 force constants in VASP, 4 runs (96 to 103 atoms): 310 to 805 s each on 16 vCPUs (AMD EPYC).", "r²SCAN+rVV10 elastic constants in VASP, 6 runs (96 to 103 atoms): 794 to 1,726 s each on 16 vCPUs (AMD EPYC, Intel Xeon).", "HSE06 levels in VASP, 4 runs (96 to 103 atoms): 137 to 289 s each on 16 vCPUs (AMD EPYC, Intel Xeon).", "r²SCAN optical spectrum in VASP, 4 runs (96 to 103 atoms): 545 to 930 s each on 16 vCPUs (AMD EPYC, Intel Xeon)."]}